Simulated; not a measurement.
{"formula": "ScCoAl", "space_group": "Pnma", "property": "Bader charges", "method": {"name": "r²SCAN, with Bader's analysis of the density", "program": "our DFT code", "known_error": "In our tests on over 100 crystals, our DFT code's and VASP's mean charges of an element differed by 0.01 e in the median, and by about 0.3 e at most, in perchlorates, where our DFT code's match a calculation with all the electrons."}, "notes": ["A Bader charge is not an oxidation state: in a salt it's usually smaller, and in an alloy it also counts how the atoms share the space.", "Our own script averages the atoms' charges, and gives any maximum of the density on a bond between two like atoms of a non-metal or metalloid to those atoms.", "Electrons between the atoms, as in an electride, count as an atom's unless the density has a maximum there.", "The remaining notes are on the crystal's structure and ground state.", "r²SCAN puts the magnetic metals Cr, Fe and Co too low in energy beside many of their compounds, so one that has been made can seem unstable, most of all where that element is among its competing phases.", "r²SCAN can give a metal moments that are too large, or that the real one lacks, and can choose the wrong order."], "caution": "The crystal's structure or ground state is in some doubt; see the notes after the results.", "structure": {"cell": {"a": 6.912, "b": 4.337, "c": 6.41}, "sites": [["Sc", "4c", 0.0268, 0.25, 0.1901], ["Co", "4c", 0.3518, 0.25, 0.944], ["Al", "4c", 0.1927, 0.25, 0.6161]], "relaxed_in": "r²SCAN", "starting_structure": "a calculated one from the Open Quantum Materials Database"}, "values": {"mean_charges_e": {"Sc": 1.48, "Co": -2.4, "Al": 0.93}, "mean_basin_volumes_Å3": {"Sc": 11.7, "Co": 24.4, "Al": 12.0}}, "ground_state": {"method": "r²SCAN", "program": "our DFT code", "energy_above_hull_meV_per_atom": 55, "magnetic_order": "antiferromagnetic"}, "notes_on_the_results": {"notes": ["The remaining notes are on the crystal's structure and ground state.", "Another structure of this formula, one from the Materials Project in space group Amm2, lies 18 meV per atom below the crystal."]}, "run_times": {"this_property": ["Our DFT code, r²SCAN single point with Bader charges (12 atoms, 480 k-points, spin-polarised): 2.2 min on 16 vCPUs (Intel Xeon)."]}}